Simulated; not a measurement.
{"formula": "Ti6VBi2", "space_group": "P-62m", "property": "altermagnetism and spin splitting", "method": {"name": "r²SCAN", "program": "dft", "known_error": "Its classing of a given order agreed with a second analysis for all 137 antiferromagnets in our tests, so it is as sure as the calculated order and structure."}, "notes": ["The values leave out spin–orbit coupling."], "caution": "The crystal's structure or ground state is in some doubt; see the notes after the results.", "structure": {"cell": {"a": 7.461, "c": 3.526}, "sites": [["Ti", "3f", 0.3721, 0, 0], ["Ti", "3g", 0.7611, 0, 0.5], ["V", "1a", 0, 0, 0], ["Bi", "2d", "1/3", "2/3", 0.5]], "relaxed_in": "r²SCAN", "starting_structure": "a calculated one from the Open Quantum Materials Database"}, "values": {"is_altermagnet": false, "largest_spin_moment_within_a_sphere_μB": 0.47}, "ground_state": {"method": "r²SCAN", "program": "dft", "energy_above_hull_meV_per_atom": 54, "magnetic_order": "antiferromagnetic"}, "notes_on_the_results": {"notes": ["In the calculated order, spins are parallel out to 3.09 Å, and opposed in all of the Ti2–Ti2 pairs at 3.53 Å and in all at 4.69 Å. An element's sites are numbered as they come in the structure. The real crystal's pattern can be another.", "It isn't an altermagnet, since a translation takes one spin's atoms to the other's, which makes the two spins' bands the same at every k-point. None of the orders that were searched is one.", "The remaining notes are on the crystal's structure and ground state.", "DFT often gives a metal weak moments that the real one lacks, so this one's may not be real."]}}